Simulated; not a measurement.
{"formula": "TlCeNbO5", "space_group": "C2/c", "property": "electric field gradients and quadrupole couplings", "method": {"name": "r²SCAN", "program": "dft", "known_error": "In our tests on 74 crystals, 83 quadrupole couplings of various elements lay typically 10% from the measured ones, and within 25% four times in five, though small ones can be far off."}, "notes": ["The gradients are for atoms at rest. Vzz is the tensor's principal value of largest size. A coupling is the size of eQVzz/h, for the isotope's tabulated quadrupole moment Q (Stone, IAEA, INDC(NDS)-0833, 2021). A site's number counts its element's sites in the structure's order.", "Spin–orbit coupling is left out, which can move the gradients at and beside Tl and Ce. In our tests it moved some heavy elements' by next to nothing, and Bi's in Bi₂Se₃ by over half.", "We haven't compared a gradient at Tl with measurement, so the known error doesn't cover it.", "The remaining notes are on the crystal's structure and ground state.", "The gap in r²SCAN is typically 20 to 30% too narrow, by our tests.", "With spin–orbit coupling a gap in r²SCAN is usually too narrow, so it needn't be nearer the real one than the gap without."], "caution": "Some of these results are doubtful; see the notes after them.", "values": {"sites": {"Tl": {"Vzz_1e21_V_per_m2": -10.9, "asymmetry": 0.92}, "Ce": {"Vzz_1e21_V_per_m2": 14.6, "asymmetry": 0.89}, "Nb": {"Vzz_1e21_V_per_m2": -1.08, "asymmetry": 0.1, "Vzz_axis": "along b", "isotope": "93Nb", "quadrupole_coupling_size_MHz": 8.37, "highest_NQR_line_MHz": 1.39}, "O1": {"Vzz_1e21_V_per_m2": -1.56, "asymmetry": 0.13, "isotope": "17O", "quadrupole_coupling_size_MHz": 0.965, "highest_NQR_line_MHz": 0.288}, "O2": {"Vzz_1e21_V_per_m2": 0.48, "asymmetry": 0.52, "isotope": "17O", "quadrupole_coupling_size_MHz": 0.296, "highest_NQR_line_MHz": 0.085}, "O3": {"Vzz_1e21_V_per_m2": 0.69, "asymmetry": 0.85, "isotope": "17O", "quadrupole_coupling_size_MHz": 0.429, "highest_NQR_line_MHz": 0.116}}}, "structure": {"cell": {"a": 7.721, "b": 10.345, "c": 8.082, "beta": 114.99}, "sites": [["Tl", "4e", 0, 0.3198, 0.25], ["Ce", "4a", 0, 0, 0], ["Nb", "4e", 0, 0.6878, 0.25], ["O", "4e", 0, 0.0655, 0.25], ["O", "8f", 0.091, 0.2076, 0.6162], ["O", "8f", 0.1933, 0.4168, 0.9056]], "relaxed_in": "r²SCAN", "starting_structure": "a calculated one from the Alexandria database"}, "ground_state": {"method": "r²SCAN", "program": "dft", "energy_above_hull_meV_per_atom": 101, "magnetic_order": "none"}, "notes_on_the_results": {"notes": ["By Löwdin's projections, Nb's d orbitals hold 3.15 electrons, and dxy + dx²−y² − (dxz + dyz)/2 − dz² is −0.01, with z along the axis of Vzz. These counts move charge from anions to cations, so they compare only between sites with like neighbours, and to about 0.03 electron. A positive imbalance makes Vzz more positive, but uneven p orbitals, which aren't counted, often outweigh it.", "Where the asymmetry is near 1, Vzz's sign and axis say little."]}, "run_times": {"this_property": ["r²SCAN single point with electric field gradients (16 atoms, 150 k-points): 26 s on 16 vCPUs (Intel Xeon).", "r²SCAN single point (16 atoms, 150 k-points): 24 s on 16 vCPUs (Intel Xeon).", "Together these used 13 vCPU-minutes."]}}